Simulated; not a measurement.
{"formula": "NiMoO4", "space_group": "Cmcm", "property": "effective masses", "method": {"name": "r²SCAN+U without spin–orbit coupling or phonons, as the bare bands' conductivity masses, averaged over each edge's carriers at 300 K", "program": "The DFT code and BoltzTraP2 26.3.1"}, "notes": ["A carrier's mass is the harmonic mean over directions.", "The distance to the next band is the least at one k-point, among the states within 0.1 eV of the edge.", "The moments are held in their order, which a real crystal may have lost at 300 K. Another order, even of nearly the same energy, can halve or double a heavy mass.", "These masses can depend strongly on the U, and with the same U two codes differed by a quarter in one of our tests. Real carriers in such a crystal may hop as small polarons, which are left out.", "Coordinates of k are in the reciprocal axes of the conventional cell.", "The remaining notes are on the crystal's structure and ground state.", "In our tests on oxides of divalent Mn or Ni, the gap in r²SCAN with a U was mostly too narrow, by up to 1.8 eV.", "r²SCAN+U can choose the wrong magnetic order, or give one to a crystal that really has none."], "caution": "Some of these results are doubtful; see the notes after them.", "structure": {"cell": {"a": 5.697, "b": 8.578, "c": 6.228}, "sites": [["Ni", "4a", 0, 0, 0], ["Mo", "4c", 0, 0.3547, 0.25], ["O", "8f", 0, 0.2356, 0.0249], ["O", "8g", 0.2414, 0.9777, 0.25]], "relaxed_in": "r²SCAN+U (U = 2.4 eV on Ni and 2.7 eV on Mo)", "starting_structure": "a calculated one from the Open Quantum Materials Database"}, "values": {"electron_mass_mₑ": 7.6, "electron_masses_by_direction_mₑ": {"along a": 4.5, "along c": 10, "along b": 14}, "electron_density_of_states_mass_mₑ": 13, "effective_density_of_conduction_states_at_300_K_per_cm3": 1.1e+21, "conduction_bottom_at": "near k = (0, 0.78, 0.4)", "distance_to_the_next_conduction_band_of_its_spin_eV": 0.0, "hole_mass_mₑ": 2.9, "hole_masses_by_direction_mₑ": {"along b": 2.5, "along c": 2.9, "along a": 3.5}, "hole_density_of_states_mass_mₑ": 2.7, "effective_density_of_valence_states_at_300_K_per_cm3": 1.1e+20, "valence_top_at": "zone-boundary point k = (0, 1, 0)", "distance_to_the_next_valence_band_of_its_spin_eV": 0.04}, "ground_state": {"method": "r²SCAN+U", "program": "dft", "energy_above_hull_meV_per_atom": 11, "magnetic_order": "antiferromagnetic"}, "notes_on_the_results": {"notes": ["The remaining notes are on the crystal's structure and ground state.", "The crystal lies 11 meV per atom above another structure of this formula, one from the Materials Project in space group P2/c."], "on_the_method": {"known_error": "We have no test on magnets or on bands as narrow as its electrons', whose masses depend strongly on the functional and the U, and whose real carriers often hop as small polarons."}}, "run_times": {"this_property": ["r²SCAN+U single point with band energies, 6 runs (12 atoms, 294 k-points, spin-polarised): from 11 s (bands at 1 k-point) to 26 s (bands at 320 k-points) on 16 vCPUs, summing to 2.0 min.", "BoltzTraP2, band interpolation and Boltzmann transport (12 atoms, 14 bands, 624 irreducible k-points): 12 s on 4 vCPUs (Intel Xeon).", "Together these used 32 vCPU-minutes."]}}